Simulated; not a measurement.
{"step": "CH3CH2I* → CH3CHI* + H*", "covered_by": "hfac*, 2 in the cell, or 1.3 a nm²", "abbreviations": {"hfac": "hexafluoroacetylacetonate, C5HO2F6"}, "face": "Ru(0001)", "about": "Part of a network of reactions for the thermal atomic layer deposition of Ru on itself. The slab was cut from the crystal at rev-vdW-DF2's lattice (a = 2.711, c = 4.276 Å), and is 6.4 Å thick, with its lowest 50% of atoms held. In rev-vdW-DF2's tests of this slab with Cl, CO and an adatom, a finer k-mesh than the energies' moved an energy of adsorption by up to 0.01 eV (0.5%), a wider cell (where the site was the same) by 0.01 eV (0.6%), and more held layers by 0.07 eV (3.3%), where the percentages are of those energies' mean size.", "method": "Plane-wave PAW DFT in our DFT code. rev-vdW-DF2 made the structures and vibrations, from starts that learned potentials proposed, and r²SCAN+rVV10, optB88-vdW and RPBE are single points on those structures. optB88-vdW is close kin to rev-vdW-DF2, so their agreement shows little. RPBE has no dispersion, so it binds large fragments too weakly, to the slab and to each other. A star marks what is adsorbed. Energies are electronic, with no zero-point energy unless they say so. PET-MAD ran with D3 dispersion. The slab is Ru100, with its lowest 50 atoms held, in a cell of 1.59 nm² by 25 Å, with a dipole correction. Its k-mesh is 2×2 shifted for structures and 3×3 shifted for energies, which are extrapolated from a Gaussian smearing of 0.2 eV. Each energy had a search for lower electronic states. rev-vdW-DF2's also tested for a magnet, and the other methods have spin only where it found one. In a bond or a structure the slab's atoms are marked (s) and the layer's (l), and z is from the slab's highest atom under the layer alone. Atoms count as bonded within 1.22 times the sum of their covalent radii plus 0.1 Å, and hollows of different stacking aren't told apart. Wavenumbers are with the slab held still, so by the reduced mass the stretch of a bond to one of its atoms is too low, by up to about half where that atom is much the lighter. The layer is held still too, so the stretch of a heavy atom's bond to one of its light atoms can be several times too low. The layer's copies are spectators, and whatever the equation names is added to them. Every structure has that same count, which stay whole on the slab but are arranged anew, and its energy is taken against the layer alone, as its own search arranged it, which needn't be the lowest way. What is added can squeeze the spectators into the rest of a small cell, which can cost more than on a wide face at this coverage. Only a metal atom that is added, bare or in a complex, may bond to spectators, and not if one of its ligands is their like. Any other bond to one counts as another species, and so as another step. Whether such a layer would form, or last at a process's temperature, isn't tested here. Each reactant and product is at its lowest found, in a cell of its own with the whole layer.", "the_layer_alone_in_rev-vdW-DF2": {"copies_by_their_bonds": {"C to 1 Ru (×2); C to 2 Ru; O to 2 Ru (×2)": 2}}, "search": "The learned potential PET-MAD began 36 scans and 80 guesses with the bonds half made, tried tops in 64 further arrangements of the spectators, and refined the lowest. DFT tried 1 of its lowest paths, and a lower one may exist. Moves between sites, of the spectators too, are taken to be faster than the step.", "known_errors": ["Against 15 barriers of small molecules on Ru, Rh, Ir and NiAl, derived from measurements (three are those of functionals that match molecular beams, one of them RPBE), the mean absolute error was 0.41 eV (46% of the mean size) in rev-vdW-DF2, 0.50 (55%) in r²SCAN+rVV10, 0.35 (39%) in optB88-vdW and 0.16 (18%) in RPBE. On average rev-vdW-DF2 put the 7 from the gas 0.56 eV (77%) too low, the 5 splittings on the surface 0.29 eV (31%) too low and the 3 recombinations 0.28 eV (22%) too high. In rev-vdW-DF2, 29 differences between them of over 0.2 eV (0.87 on average) were 58% off, and 86% had the right sign. So rev-vdW-DF2 missed our pass mark (0.2 eV and 25%, with differences under 50% off and 85% right in sign). RPBE met it. Trends between faces are barely tested. No measured case had a halogen, a precursor or a large ligand, or was on Mo or a silicide.", "That check is of clean faces. Among spectators only two values were checked, water's binding among O on Ru and CO's barrier to burning among O on Rh (with 0.44 of a layer, against the measured 0.5), and the mean absolute error was 0.18 eV (20% of the mean size) in rev-vdW-DF2, 0.33 (37%) in r²SCAN+rVV10, 0.18 (21%) in optB88-vdW and 0.27 (30%) in RPBE. These are too few for a pass.", "A lower arrangement may exist. A fragment that is no step's reactant has seldom had such a start.", "Of 161 random states and tops on covered faces, a search twice as long from another seed found one lower by over 0.1 eV for 29 (18%), by 1.12 eV at most, and only a higher one for 25. It found one for 1 of the 2 that had none.", "In 14 random cases with no spin in the narrower cells, VASP's r²SCAN+rVV10 gave the saddles' heights over their two ends within 0.008 eV of this program's on average (1.0% of their mean size), and 0.04 eV at worst."], "outcome": "On the lowest proposed path DFT couldn't converge this step's saddle, so the barrier is only an estimate, which may be too high or too low. The top is no stationary point: DFT relaxed it with its reacting coordinates held where PET-MAD's path was highest, and with springs on any other bond within the adsorbate that was about to part. ", "reaction_energy_eV": {"covered": {"rev-vdW-DF2": -0.23, "r²SCAN+rVV10": -0.33, "optB88-vdW": -0.11, "RPBE": 0.25, "range": "0.58 eV, 252% of their mean size (0.22 eV without RPBE)", "signs": "differ, but only by RPBE's"}}, "in_rev-vdW-DF2": {"apart": {"CH3CH2I*": "I to 2 Ru", "CH3CHI*": "C to 1 Ru; I to 3 Ru", "H*": "H to 3 Ru"}, "at_the_top": {"bonds_to_the_slab_Å": {"C5–Ru(s)": [2.06], "H7–Ru(s)": [1.65], "I8–Ru(s)": [2.7, 2.71, 2.91]}, "own_bonds_Å": {"C1–H2": 1.1, "C1–H3": 1.09, "C1–H4": 1.11, "C1–C5": 1.51, "C5–H6": 1.1, "C5–I8": 2.52}, "bader_charge_e": -0.02, "bader_charges_e": {"C1": 0.01, "H2": 0.01, "H3": 0.08, "H4": 0.05, "C5": -0.23, "H6": 0.09, "H7": -0.05, "I8": 0.01}, "work_function_eV": {"the_layer_alone": 5.59, "with_it": 5.24}, "wavenumbers_cm-1": "692i 37i 60 121 129 161 243 257 308 409 409 808 949 973 1021 1231 1340 1402 1419 1836 2907 2975 2994 3061", "to_the_nearest_spectators_Å": ["H3–O(l) 2.09", "H6–O(l) 2.10"], "structure_Å": "C1 0.00 0.00 3.42; H2 0.16 -0.66 4.28; H3 0.77 0.78 3.39; H4 -0.97 0.50 3.59; C5 -0.12 -0.80 2.15; H6 -0.69 -1.72 2.35; H7 -0.97 0.33 1.37; I8 2.10 -1.99 2.17; Ru(s) -0.31 -0.53 0.12; Ru(s) 3.69 -2.90 -0.10; Ru(s) 2.36 -0.57 -0.11; Ru(s) 0.97 -2.93 -0.10; O(l) 1.32 2.11 1.87; O(l) -2.66 -1.90 1.65"}}, "notes": ["Some of the clean face's values are from a cell of another width.", "The clean face's top is no saddle.", "Past the top further bonds part, to give CH3CH* + H* + I*, so the path doesn't end at the equation's products."], "doubts": ["The barrier to getting through the layer from the gas has no estimate here, and may be what limits this step."], "run_times": ["a search for a fragment's layers with the learned potential PET-MAD (212 atoms): 6,185 s on 16 vCPUs (AMD EPYC).", "anneals by molecular dynamics, and relaxations with a learned potential, and not DFT (128 atoms): 89 s on one shared H100.", "relaxations with a learned potential, and not DFT (128 atoms): 2 s on one shared H100.", "rev-vdW-DF2 relaxation of a slab in our DFT code, 4 runs (128 atoms): 179 to 399 s each on 16 vCPUs (AMD EPYC, Intel Xeon).", "a run of our DFT code that needed more memory (128 atoms): 363 s on 16 vCPUs (AMD EPYC).", "rev-vdW-DF2 single point on a slab in our DFT code, with a search for lower electronic states (128 atoms): 447 s on 32 vCPUs (AMD EPYC).", "a search for a fragment's poses with the learned potential PET-MAD (108 atoms): 499 s on 16 vCPUs (AMD EPYC).", "a search for a step's saddles with the learned potential PET-MAD, 2 runs (108 to 136 atoms): 3,482 to 5,138 s each on 16 vCPUs (AMD EPYC, Intel Xeon).", "a search for a fragment's poses among spectators with the learned potential PET-MAD (136 atoms): 595 s on 16 vCPUs (AMD EPYC).", "rev-vdW-DF2 search for a saddle and its ends in our DFT code, with the learned potential PET-MAD choosing the steps (136 atoms): 15,794 s on 16 vCPUs (Intel Xeon).", "rev-vdW-DF2 single point on a slab in our DFT code, with a search for lower electronic states, 3 runs (128 to 136 atoms): 69 to 1,391 s each on 16 vCPUs (AMD EPYC, Intel Xeon).", "r²SCAN+rVV10 single point on a slab in our DFT code, with a search for lower electronic states, 2 runs (128 to 136 atoms): 523 to 574 s each on 16 vCPUs (Intel Xeon).", "optB88-vdW single point on a slab in our DFT code, with a search for lower electronic states, 2 runs (128 to 136 atoms): 141 to 303 s each on 16 vCPUs (AMD EPYC, Intel Xeon).", "RPBE single point on a slab in our DFT code, with a search for lower electronic states, 2 runs (128 to 136 atoms): 119 to 135 s each on 16 vCPUs (AMD EPYC, Intel Xeon).", "rev-vdW-DF2 force constants of an adsorbate by finite differences in our DFT code, 2 runs (136 atoms): 1,270 to 1,376 s each on 16 vCPUs (Intel Xeon)."]}